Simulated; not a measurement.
{"formula": "ZnScGaO4", "space_group": "R3m", "property": "piezoelectric response", "method": {"name": "r²SCAN, from the Berry phases and stresses of strained cells, the Born charges and the vibrations at Γ, at 0 K", "program": "dft", "known_error": "In our tests of r²SCAN on three crystals like wurtzite, d₃₃ was 2 to 20% from the measured one, and a soft crystal's coefficients, or those whose electrons' and atoms' parts largely cancel, can be much further off."}, "notes": ["The coefficients are the independent ones of one domain, in Voigt's notation, with x along a and y in the plane of a and b. e is for a held strain, and d for a free crystal. Both change sign in the inverted crystal.", "The remaining notes are on the crystal's structure and ground state.", "The gap in r²SCAN is typically 20 to 30% too narrow, by our tests."], "values": {"largest_longitudinal_e_C_per_m2": 0.46, "largest_longitudinal_d_pC_per_N": 2.8, "largest_shear_d_pC_per_N": 5.1, "size_of_hydrostatic_d_pC_per_N": 0.3, "largest_longitudinal_g_mV_m_per_N": 22.8, "largest_thickness_coupling_k2_percent": 0.5, "largest_shear_thickness_coupling_k2_percent": 1.6, "largest_clamped_film_e31f_C_per_m2": 0.47, "largest_harvesting_figure_GPa": 1.8, "e_C_per_m2": {"e15": 0.26, "e22": 0.28, "e31": 0.18, "e33": -0.46}, "d_pC_per_N": {"d15": 3.6, "d22": 1.8, "d31": 1.2, "d33": -2.8}, "elastic_constants_GPa": {"C11": 286, "C12": 148, "C13": 131, "C33": 284, "C44": 65.0, "C14": -7.7}}, "structure": {"cell": {"a": 3.271, "c": 25.517}, "sites": [["Zn", "3a", 0, 0, 0], ["Sc", "3a", 0, 0, 0.2169], ["Ga", "3a", 0, 0, 0.4347], ["O", "3a", 0, 0, 0.102], ["O", "3a", 0, 0, 0.3575], ["O", "3a", 0, 0, 0.5113], ["O", "3a", 0, 0, 0.9234]], "relaxed_in": "r²SCAN", "starting_structure": "a calculated one, made by putting other elements into a structure from the Materials Project or the Crystallography Open Database and relaxing it with the learned potential PET-OMat"}, "ground_state": {"method": "r²SCAN", "program": "dft", "energy_above_hull_meV_per_atom": 36, "magnetic_order": "none"}, "notes_on_the_results": {"notes": ["The longitudinal e is largest in size along c, at −0.46 C/m². Of that, +0.20 comes from the electrons with the atoms held, and −0.66 from the atoms' shifts, to which the vibration at 195 cm⁻¹ (42% O, 32% Zn, 15% Ga and 11% Sc, by kinetic energy) gives −0.51.", "A plate's most nearly longitudinal thickness vibration has a coupling k² of up to 0.5%, with the plate's normal along c. Along it, the static permittivity with the cell held is 16.4, and the stiffness against stretching is 284 GPa. A shear thickness vibration's k² is up to 1.6%, with the normal along a. Its motion is along (x, y, z) = (0.00, 0.78, −0.62), with an e of 0.38 C/m² in size and a stiffness at zero field of 74.9 GPa. The static permittivity along that normal is 13.5.", "In a film that its substrate holds in the plane, the transverse coefficient e₃₁,f, which is the charge on its faces for a stretch in the plane, is up to 0.47 C/m² in size, with the film's normal along (x, y, z) = (0.15, 0.89, 0.43). With that normal, e₃₁,f is −0.47 C/m² for a stretch along (x, y, z) = (−0.36, −0.36, 0.86), against −0.32 for one across that. Of the −0.47, +0.15 comes from the electrons with the atoms held, and −0.62 from the atoms' shifts, which follow the vibration at 315 cm⁻¹ (71% O and 28% Sc, by kinetic energy). The harvesting figure e₃₁,f²/ε is up to 1.8 GPa, with the normal along (x, y, z) = (0.13, 0.90, 0.42), where the film's relative permittivity is 14.1.", "In size, the largest longitudinal d is 2.8 pC/N, along (x, y, z) = (0.00, 0.93, 0.36). The largest voltage coefficient g of a plate with electrodes on its faces, which is d over the free crystal's permittivity, both along its normal, is 22.8 mV m/N, along (x, y, z) = (0.00, 0.94, 0.34). The largest shear coefficient of any cut is 5.1 pC/N in size, with the field along a, and the shear in a plane that contains the field. The hydrostatic coefficient, which is the polarisation that an equal pressure on all sides gives, is 0.3 pC/N in size. For a field along the polar axis, in whichever sense gives the larger result, the least of the three principal strain coefficients is −1.2 pC/N."]}, "run_times": {"this_property": ["r²SCAN DFPT Γ-point phonons, permittivity and Born charges with their ground state (7 atoms, 256 k-points, further k-points of its own for the field's response): 41 s on 4 vCPUs (Intel Xeon Platinum 8375C).", "r²SCAN single point with Berry-phase polarisation, 5 runs (7 atoms, 8×8×8 k-mesh): 8 to 31 s each on 4 vCPUs, summing to 94 s.", "Together these used 9.0 vCPU-minutes."]}}